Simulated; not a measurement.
{"formula": "BiVO4", "space_group": "I4_1/amd", "property": "the elastic constants, and the bulk, shear and Young's moduli", "method": {"name": "small strains, starting from the crystal as relaxed in vdW-DF-cx", "program": "VASP 6.6.1", "run_in": "vdW-DF-cx", "as_run": ["VASP strained the relaxed crystal, in vdW-DF-cx."], "in_general": "The cell is strained slightly along each independent direction, its atoms are relaxed, and the elastic constants are read from the stresses, in the ground state's own method and magnetic order. The moduli are Hill's means for a dense polycrystal at 0 K. They say how a perfect crystal gives at first, and nothing of when it yields or breaks. Our DFT code, VASP or ABINIT gives the forces and stresses, and our own scripts fit the constants to them. Outside our DFT code they also relax the atoms, and they correct VASP's stress for its cutoff."}, "notes": ["VASP strained the relaxed crystal, in vdW-DF-cx."], "caution": "Some of these results are doubtful; see the notes after them.", "values": {"bulk_modulus_in_GPa": 120, "shear_modulus_in_GPa": 36, "Young's_modulus_in_GPa": 99}, "structure": {"origin_choice": 2, "cell": {"a": 7.312, "c": 6.433}, "sites": [["Bi", "4a", 0, 0.75, 0.125], ["V", "4b", 0, 0.25, 0.375], ["O", "16h", 0, 0.0684, 0.2055]], "relaxed_in": "vdW-DF-cx", "starting_structure": "a measured one from the Crystallography Open Database"}, "notes_on_the_results": {"notes": ["Elastic constants in GPa (atoms relaxed under strains of about 1%, x along a and y in the plane of a and b): C₁₁ = 201, C₁₂ = 43.3, C₁₃ = 86.9, C₃₃ = 276, C₄₄ = 35.8, C₆₆ = 8.8.", "A polycrystal, by Hill's mean: bulk modulus 120 GPa, shear modulus 36.1 GPa, Young's modulus 98.5 GPa, Poisson's ratio 0.36. The crystal is so anisotropic that the mean is only a rough guide, since Reuss's and Voigt's bounds put the shear modulus between 25.5 and 46.8 GPa."]}, "run_times": {"this_calculation": ["The learned potential PET-OMat, finite-difference Hessian to precondition DFT's relaxation, 4 runs (12 atoms): 11 to 12 s each on 4 vCPUs (AMD EPYC), summing to 47 s.", "VASP, vdW-DF-cx relaxation in a fixed cell for the elastic constants, 4 runs (12 atoms, 5×5×5 k-mesh): from 4.7 min to 6.4 min (both of those: 3 steps) on 16 vCPUs (AMD EPYC), summing to 22 min.", "Together these used 5.9 vCPU-hours."]}}